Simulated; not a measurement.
{"formula": "AgIr4S8", "space_group": "C2/m", "property": "relaxed structure and formation energy", "method": {"name": "r²SCAN", "program": "dft", "known_error": "On compounds other than oxides and halides in our tests, it missed measured formation enthalpies by 0.06 eV per atom and volumes by 1.6% on average. Its competing phases and elements may have used any of our builds. Put on one zero, their energies agreed within 0.13 meV per atom in nine of ten, but about one magnetic run in fifty ended in another state."}, "notes": ["A learned potential took the relaxation's first steps, and DFT finished it. No distortion of lower symmetry was looked for, except any that an order of spins or orbitals brings, so the crystal may be unstable against one.", "The values with spin–orbit coupling rest on a further run, with no atom moved. All the others leave it out.", "The hull is built from a list of measured and predicted phases of these elements, in the same method. Most of those were relaxed by a learned potential and then loosely by DFT, which in a few left the potential's cell as it was.", "In our tests the cohesive energies of 22 transition metals missed by 0.4 eV per atom on average, and a compound carries its elements' errors in proportion.", "The states at the Fermi level are averaged over about 0.1 eV.", "A label such as Ir1 counts that element's sites, in the structure's order.", "The formation energy is relative to fcc Ag, fcc Ir and orthorhombic S₈.", "Our list of phases has no other structure of this formula, so none was compared."], "values": {"formation_energy_eV_per_atom": -0.483, "energy_above_hull_meV_per_atom": 0, "cohesive_energy_eV_per_atom": 4.71, "band_gap_eV": 0.0, "states_at_fermi_level_per_eV_per_atom": 0.32, "unenhanced_sommerfeld_coefficient_mJ_per_K2_per_mol_of_atoms": 0.76, "density_g_per_cm3": 8.24, "volume_Å3_per_atom": 17.57, "magnetic_order": "none", "formation_energy_with_spin_orbit_eV_per_atom": -0.481, "band_gap_with_spin_orbit_eV": 0.0, "states_at_fermi_level_with_spin_orbit_per_eV_per_atom": 0.33, "dimensions_of_bonding": 3, "is_polar": false, "nearest_neighbours_Å": {"Ir–S": 2.3, "Ag–S": 2.48}, "neighbours": {"Ag": "2 S at 2.48 Å (180° apart) [4 more S at 3.46 Å]", "Ir1 and Ir2": "6 S at 2.30 to 2.39 Å [IrS₆ octahedron, angles 81 to 99°]", "S1": "3 Ir (1 at 2.37 and 2 at 2.39 Å) and 1 Ag at 2.48 Å", "S2 and S3": "3 Ir at 2.36 to 2.38 Å", "S4": "3 Ir (1 at 2.30 and 2 at 2.34 Å) and 1 S at 2.35 Å"}, "shortest_distances_of_other_pairs_Å": {"Ag–Ag": 3.57, "Ir–Ir": 3.57, "Ag–Ir": 3.9}, "lowest_mixture_of_other_formulas": [{"formula": "IrS2", "space_group": "Pnma", "share_of_atoms": 0.692, "formation_energy_eV_per_atom": -0.52, "structure_is_from": "the Materials Project"}, {"formula": "AgIrS2", "space_group": "P2_1/m", "share_of_atoms": 0.308, "formation_energy_eV_per_atom": -0.395, "structure_is_from": "Alexandria"}], "energy_above_that_mixture_meV_per_atom": -1}, "structure": {"cell": {"a": 15.057, "b": 3.568, "c": 10.179, "beta": 123.33}, "sites": [["Ag", "2a", 0, 0, 0], ["Ir", "4i", 0.1321, 0, 0.4539], ["Ir", "4i", 0.3476, 0, 0.1751], ["S", "4i", 0.0355, 0, 0.7888], ["S", "4i", 0.274, 0, 0.9004], ["S", "4i", 0.3178, 0, 0.6474], ["S", "4i", 0.4072, 0, 0.437]], "relaxed_in": "r²SCAN", "before_relaxation": {"source": "a guess, made by putting other elements into another crystal's structure, and relaxing or resizing it with learned potentials", "space_group": "C2/m", "cell": {"a": 14.994, "b": 3.567, "c": 10.221, "beta": 123.12}, "sites": [["Ag", "2a", 0, 0, 0], ["Ir", "4i", 0.1308, 0, 0.4535], ["Ir", "4i", 0.3472, 0, 0.1743], ["S", "4i", 0.0357, 0, 0.7881], ["S", "4i", 0.2777, 0, 0.9049], ["S", "4i", 0.3177, 0, 0.6463], ["S", "4i", 0.4092, 0, 0.4383]]}}, "notes_on_the_results": {"notes": ["Through its 6 S, each Ir shares edges with 4 Ir, and corners with 4 Ir (Ir–S–Ir 116 to 121°). That count leaves out Ag.", "The relaxed crystal is itself among the listed phases, one built by analogy with a form of RbIr₄S₈.", "No lower state came from starting with parallel spins.", "Its Fermi level lies about 0.4 eV below a gap of about 0.8 eV, with 1 hole between them for every 13 atoms."]}, "run_times": {"relaxation_and_ground_state": ["The learned potential PET-MAD, first guess at the structure, which DFT may not use (13 atoms): 10 s on 4 vCPUs (Intel Xeon).", "r²SCAN single point, 2 runs (13 atoms): 17 s (160 k-points, light settings) and 23 s (48 k-points, spin-polarised) on 4 vCPUs (AMD EPYC).", "r²SCAN single point, 3 runs (13 atoms): from 10 s to 11 s (both of those: 160 k-points, spin-polarised, light settings) on 16 vCPUs (AMD EPYC), summing to 32 s.", "r²SCAN relaxation (13 atoms, 192 k-points, 6 steps): 13 s on 16 vCPUs (AMD EPYC).", "r²SCAN single point with band energies (13 atoms, 225 k-points, bands at 283 k-points): 20 s on 16 vCPUs (AMD EPYC).", "r²SCAN single point with density of states (13 atoms, 108 k-points, 864-point k-mesh for the density of states): 17 s on 16 vCPUs (AMD EPYC).", "r²SCAN+SOC single point with density of states (13 atoms, 108 k-points, 864-point k-mesh for the density of states): 46 s on 16 vCPUs (AMD EPYC).", "Together these used 37 vCPU-minutes."]}}